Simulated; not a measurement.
{"material": "amorphous Si₂₅Se₆₀Te₁₅", "nominal_atomic_percent": {"Se": 60.0, "Si": 25.0, "Te": 15.0}, "how_its_cells_were_made": "A learned potential (a NEP) cooled 6 melts of about 100 atoms (starting temperature 1200 K) at 0.7 K/ps, under 0.3 GPa, and another, PET-MAD, annealed them. VASP, in r²SCAN+rVV10 without spin, then relaxed each glass's atoms and volume at 0 K. The melts were cooled under a load, which was chosen to bring six trial glasses near their measured densities. So fast a quench leaves more disorder than a real glass has, and the composition may really crystallise or unmix.", "cell": "Number 1 of 6. One cell's values scatter about the glass's.", "atoms_in_the_cell": {"Se": 60, "Si": 25, "Te": 15}, "structure": {"method": "A learned potential's quench, last relaxed in r²SCAN+rVV10 by our DFT code.", "cubic_cell_side_angstrom": 14.636, "positions_angstrom": {"Se": [[10.01, 13.37, 11.9], [9.74, 8.25, 7.64], [12.09, 14.63, 0.36], [11.66, 10.27, 10.1], [6.83, 2.45, 4.05], [8.25, 11.23, 8.22], [3.92, 10.96, 2.7], [7.69, 4.61, 0.89], [9.34, 6.07, 3.9], [3.94, 0.49, 7.34], [14.62, 3.28, 2.74], [7.84, 9.56, 4.76], [13.49, 12.69, 4.71], [4.67, 11.61, 8.64], [12.29, 5.83, 1.37], [1.08, 6.81, 3.53], [13.29, 8.63, 13.03], [6.55, 13.02, 5.69], [2.57, 13.92, 10.6], [8.92, 1.35, 14.43], [4.5, 10.04, 11.98], [3.6, 5.95, 8.54], [7.23, 14.48, 9.18], [5.97, 4.58, 4.38], [12.94, 9.88, 6.59], [6.31, 7.57, 2.19], [11.83, 3.62, 13.76], [9.25, 2.66, 10.03], [12.47, 2.24, 8.2], [7.5, 6.16, 9.61], [9.05, 12.25, 0.42], [13.18, 0.4, 5.03], [12.78, 11.34, 1.15], [10.81, 2.65, 2.71], [3.79, 5.15, 1.31], [3.33, 13.01, 14.2], [4.41, 1.64, 10.91], [1.19, 12.66, 7.62], [9.56, 7.9, 0.3], [6.18, 3.14, 7.87], [4.77, 13.97, 2.76], [0.71, 4.23, 9.31], [11.31, 8.72, 3.61], [2.93, 4.58, 12.29], [6.14, 10.44, 0.37], [11.9, 13.23, 8.08], [8.37, 9.97, 12.03], [6.43, 13.27, 12.53], [6.36, 7.05, 13.1], [11.09, 6.19, 10.51], [0.49, 6.99, 6.62], [9.65, 1.2, 6.42], [0.92, 13.33, 2.03], [9.82, 4.79, 7.03], [10.1, 12.21, 4.9], [1.42, 9.87, 0.29], [1.84, 3.75, 5.79], [1.79, 7.54, 11.47], [12.7, 4.93, 5.06], [13.99, 12.03, 12.36]], "Si": [[10.98, 2.0, 0.52], [6.4, 9.32, 13.01], [8.2, 11.47, 5.95], [2.22, 5.61, 10.33], [7.53, 6.85, 0.39], [11.8, 0.52, 6.84], [3.16, 13.28, 8.48], [6.54, 12.72, 7.95], [10.55, 7.08, 2.23], [13.64, 10.03, 11.23], [5.03, 11.72, 13.44], [12.51, 4.15, 2.93], [9.65, 6.27, 8.8], [10.09, 14.03, 14.1], [2.34, 11.74, 1.19], [7.34, 5.66, 2.9], [10.23, 2.79, 7.97], [7.33, 3.89, 9.69], [1.66, 5.29, 7.49], [11.85, 8.81, 8.32], [14.0, 10.54, 14.07], [11.96, 11.91, 6.22], [8.37, 12.1, 12.87], [0.3, 4.85, 4.49], [5.45, 1.23, 8.89]], "Te": [[5.62, 1.72, 1.83], [0.63, 3.96, 13.14], [2.61, 10.38, 4.84], [2.55, 14.29, 3.81], [3.93, 7.98, 5.0], [12.12, 2.17, 11.65], [6.23, 8.41, 6.39], [3.1, 2.71, 2.08], [13.06, 6.65, 8.78], [0.04, 1.32, 12.25], [6.11, 3.43, 11.8], [13.54, 9.34, 2.61], [1.59, 6.25, 1.05], [0.32, 14.49, 9.48], [1.1, 9.46, 9.9]]}}, "density": {"method": "The volume that VASP's r²SCAN+rVV10 gave after the learned potential's quench.", "known_error": "It was about 4% under the measured density in 32 chalcogenide glasses and films.", "g_per_cm3": 3.89}, "thermal_conductivity": {"method": "Calculated by the harmonic theory of Allen and Feldman, in r²SCAN+rVV10 without spin, by our plane-wave PAW DFT code. That relaxed the cell's atoms again at its volume, to 0.003 eV/Å, and found its force constants by perturbation theory, at 300 eV and Γ. They were interpolated to 4×4×4 wavevectors, with the long-ranged forces of the Born charges. A mode's diffusivity sums its couplings to the others by the heat flux, and we gave that sum's delta function a Gaussian's standard deviation of 0.43 meV, which is four spacings of the lower half of the modes. The modes have Bose–Einstein statistics, and the structure is frozen at every temperature. Anharmonicity, the long free paths of sound waves, any electrons' heat and a film's interfaces are left out.", "known_error": "It usually reads low, and it failed its check on changes. For about 35 chalcogenide glasses and films at room temperature, it gave a median of about 0.75 of the measured value, and 0.6 to 1.15 for eight in ten. Most bulk selenides read about 0.7, as did Ge₂Sb₂Te₅, the best-measured film, while one laboratory's films and two Te-rich glasses mostly read high. It followed the changes among bulk Ge–Ga–Se glasses, but among like tellurides it did worse than assuming none. Other temperatures are unchecked, and many such glasses soften or crystallise below 600 K.", "cautions": ["Some of these results are doubtful; see the notes after them."], "at_300_k_w_per_m_k": 0.137, "along_x_y_and_z_at_300_k_w_per_m_k": [0.15, 0.155, 0.105], "by_temperature_w_per_m_k": {"100 K": 0.118, "150 K": 0.126, "200 K": 0.131, "250 K": 0.135, "300 K": 0.137, "400 K": 0.139, "500 K": 0.14, "600 K": 0.141}, "notes_on_the_results": {"cautions": ["In this cell, some interpolated modes away from Γ are imaginary, and are left out.", "It had an imaginary mode of 2.7 cm⁻¹ at Γ, and was pushed along that and relaxed again."]}}, "dielectric_response": {"method": "Perturbation theory in r²SCAN+rVV10 by our DFT code, on one shifted k-point, with the ions' part from the harmonic modes at Γ. One soft mode can dominate that part in a cell.", "known_error": "These weren't checked against measurements, and defect levels in a quenched cell's gap can inflate them. In 99 chalcogenide cells the electronic constant was a median 6% above that of a method in VASP, and the static one 9%.", "electronic_dielectric_constant": 6.23, "static_dielectric_constant": 12.2, "mean_born_charges_e": {"Se": -1.06, "Si": 2.3, "Te": 0.41}}, "run_times": ["r²SCAN+rVV10 relaxation, perturbation theory with a field and Allen–Feldman sums in our DFT code (100 atoms): 2,059 s on 16 vCPUs (AMD EPYC)."]}